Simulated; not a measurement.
{"formula": "InAsS3", "space_group": "Pnma", "property": "self-trapping of a carrier as a small polaron", "of": {"carrier": "electron"}, "method": {"name": "r²SCAN+rVV10 supercell at one k-point, searched from several distortions in PBEsol, with the carrier's self-interaction avoided by taking its energy from an orbital of the distorted, neutral cell and its forces from a run with a twentieth of it", "program": "VASP 6.6.1, with our DFT code for the permittivities", "known_error": "In 34 cases in oxides and halides, of which only three were free holes, it agreed with measurement on whether a carrier traps itself."}, "notes": ["A starting distortion around a single atom was calculated for As and In, and for no other element.", "Only a few of the crystal's bonds and sites were distorted, so a trap elsewhere isn't ruled out.", "The remaining notes are on the crystal's structure and ground state.", "The gap in r²SCAN+rVV10 is typically 20 to 30% too narrow, by our tests."], "values": {"trapping_energy_eV": 0.0}, "structure": {"cell": {"a": 9.501, "b": 3.68, "c": 13.216}, "sites": [["In", "4c", 0.1467, 0.25, 0.0414], ["As", "4c", 0.0479, 0.25, 0.634], ["S", "4c", 0.0011, 0.25, 0.8794], ["S", "4c", 0.1583, 0.25, 0.4807], ["S", "4c", 0.3162, 0.25, 0.2001]], "relaxed_in": "r²SCAN+rVV10", "starting_structure": "a guess, made by putting other elements into another crystal's structure, and relaxing or resizing it with learned potentials"}, "ground_state": {"method": "r²SCAN+rVV10", "program": "our DFT code", "energy_above_hull_meV_per_atom": 43, "magnetic_order": "none"}, "notes_on_the_results": {"notes": ["The supercell has 60 atoms, and its images lie 9.5 Å apart. In that cell, at one mean-value k-point, away from Γ, VASP relaxed three starting distortions with PBEsol, in which none bound the electron, and then the likeliest of them with r²SCAN+rVV10. In r²SCAN+rVV10, at that k-point, the undistorted cell's lowest empty orbital is 55% on As, 39% on S and 6% on In, counting only what lies within spheres about the atoms, which would miss much of it if it is s-like.", "No self-trapped electron was found. From the likeliest starting structure it spread too far to count as localised in both functionals, even when the forces that it exerts on the atoms were artificially increased. So the trapping energy is given as 0. A large polaron, wider than the cell, isn't ruled out.", "The remaining notes are on the crystal's structure and ground state.", "An estimate puts this formula's other structure higher. It rests on a stored DFT result in our DFT code's r²SCAN, shifted by a fit to the scale of our DFT code's r²SCAN+rVV10. Only the shift depends on a structure that a learned potential relaxed."]}, "run_times": {"this_property": ["Our DFT code, r²SCAN single point, 2 runs (20 atoms): 17 s (20 k-points) and 25 s (84 k-points) on 4 vCPUs (AMD EPYC).", "Our DFT code, r²SCAN single point with band energies (20 atoms, 20 k-points, bands at 68 k-points): 10 s on 16 vCPUs (AMD EPYC).", "Our DFT code, r²SCAN single point with band energies, 3 runs (20 atoms, 20 k-points): from 14 s (bands at 7 k-points) to 28 s (bands at 18 k-points) on 4 vCPUs (AMD EPYC), summing to 58 s.", "Our DFT code, r²SCAN DFPT Γ-point phonons, permittivity and Born charges with their ground state (20 atoms, 60 k-points, further k-points of its own for the field's response): 4.6 min on 16 vCPUs (Intel Xeon)."]}}